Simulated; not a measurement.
{"formula": "NbO2", "space_group": "Pbca", "property": "orbital make-up of the electronic states", "method": {"name": "r²SCAN, with Löwdin's projections of the states", "program": "our DFT code", "known_error": "In our tests on 61 crystals, our DFT code and VASP agreed within 0.05 eV on a centre and 1 point on a share nine times in ten, but another choice of orbitals often changes a share by 10 to 60% of itself, and typically moves a centre by 0.1 eV, or by 0.3 for an early metal's d and 0.7 for a metal's p."}, "notes": ["Our DFT code projects the states on free atoms' orbitals, made orthogonal by Löwdin's method, and our own script averages over energy, so counts and shares are approximate.", "A shell's centre is the mean energy of the middle 80% of its filled states, over all its element's atoms, and its marks are the means around their 10% and 90% points. Its count includes its share of the bonds, so a formally empty shell has one too.", "What a shell has below the lowest energy that is counted, as in the 2s bands of N, O and F, is left out, so its count can be short.", "Energies are from the Fermi level, and states are counted down to −12 eV. A shell may have gaps between its marks, so its centre is a mean and needn't be a level. Weight in a distant band can pull a mark far out, and the centre too.", "Densities of states are of both spins, and are converged to about 5%, except beside narrow peaks and in dips. Those at the Fermi level are averaged over about 0.1 eV, so beside a steep edge they take in its tail.", "The rest of the states lies in shells that aren't named, such as most elements' outer s, or in no orbital, as between the atoms. Most metals' empty p shells aren't projected on, so their neighbours' counts and shares take in part of that weight.", "The remaining notes are on the crystal's structure and ground state.", "Without a U, r²SCAN can turn an insulating oxide or halide with moments into a metal.", "r²SCAN can give a metal moments that are too large, or that the real one lacks, and can choose the wrong order."], "caution": "The crystal's structure or ground state is in some doubt; see the notes after the results.", "values": {"filled_shells": {"Nb 4d": {"electrons_per_atom": 2.8, "centre_eV": -5.45, "lower_mark_eV": -8.6, "upper_mark_eV": -0.5}, "O 2p": {"electrons_per_atom": 4.9, "centre_eV": -6.22, "lower_mark_eV": -8.4, "upper_mark_eV": -4.4}}, "states_at_the_fermi_level_per_eV_per_atom": 0.11, "mean_states_per_eV_per_atom_in_ranges_from_the_fermi_level": {"−1.5 to 0 eV": 0.22, "−0.3 to 0 eV": 0.18, "0 to 0.3 eV": 0.14, "0 to 1.5 eV": 0.47}, "shares_at_the_fermi_level_percent": {"Nb 4d": 79, "O 2p": 16, "the rest": 4}, "states_at_the_fermi_level_per_eV_per_atom_of_its_element": {"Nb 4d": 0.27, "O 2p": 0.028}}, "structure": {"cell": {"a": 4.987, "b": 5.348, "c": 9.832}, "sites": [["Nb", "8c", 0.055, 0.1475, 0.1415], ["O", "8c", 0.1827, 0.6515, 0.5302], ["O", "8c", 0.2437, 0.6011, 0.7821]], "relaxed_in": "r²SCAN", "starting_structure": "a calculated one from the Materials Project"}, "ground_state": {"method": "r²SCAN", "program": "our DFT code", "energy_above_hull_meV_per_atom": 53, "magnetic_order": "antiferromagnetic", "kind_of_order_is_decided_in_this_method": false}, "notes_on_the_results": {"notes": ["Within 1.5 eV of the Fermi level the density of states, per eV and atom and averaged over about 0.1 eV, is highest (0.81) at +1.00 eV. It stays above half of that from +0.33 to +1.23 eV. Unaveraged, it is under 0.002, as in a gap or a very light band, from about −3.57 to −0.92 eV.", "The remaining notes are on the crystal's structure and ground state.", "The crystal lies 53 meV per atom above another structure of this formula, one from the Materials Project in space group I4_1/a.", "The magnetic order is undecided, since the lowest states are too close to rank with confidence."]}, "run_times": {"this_property": ["Our DFT code, r²SCAN single point with density of states (24 atoms, 196 k-points, 1,092-point k-mesh for the density of states, spin-polarised): 3.0 min on 16 vCPUs (AMD EPYC)."]}}